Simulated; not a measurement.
{"formula": "Ba8Sb4H2O", "space_group": "I4/mmm", "property": "large polarons", "method": {"name": "r²SCAN+rVV10, by Fröhlich's model and Feynman's solution of it, from the band masses, the Born charges and the vibrations at Γ, with the response to a field in r²SCAN", "program": "dft", "known_error": "In our tests on six simple semiconductors and halides, the electrons' coupling lay within 20% of the value that follows from measurements in five (listed by Devreese, arXiv:cond-mat/0004497) and was half of it in CuCl (whose measured phonon we took from memory), and holes, edges of d or f bands and compounds of Pb, Bi or Po weren't tested."}, "notes": ["Spin–orbit coupling is left out. Where an edge is made of the levels of Sb, other than s levels, it can change that carrier's mass severalfold, and the other values change with the mass.", "Masses are in electron masses, at the polar phonons' energy from each band edge, and α is the Fröhlich coupling. The model leaves out short-range forces, which can trap a carrier whatever its α.", "Here k is in the reciprocal vectors of the cell that is given.", "The remaining notes are on the crystal's structure and ground state.", "Without spin–orbit coupling, a narrow gap in r²SCAN+rVV10 of a compound of Sb, Te, Hg or Tl can be too wide as well as too narrow.", "With spin–orbit coupling a gap in r²SCAN+rVV10 is usually too narrow, so it needn't be nearer the real one than the gap without."], "caution": "Some of these results are doubtful; see the notes after them.", "values": {"electron_frohlich_coupling": null, "electron_polaron_binding_meV": null, "electron_polaron_mass_m_e": null, "hole_frohlich_coupling": null, "hole_polaron_binding_meV": null, "hole_polaron_mass_m_e": null, "mean_longitudinal_polar_phonon_meV": null}, "structure": {"cell": {"a": 5.182, "c": 37.761}, "sites": [["Ba", "4c", 0, 0.5, 0], ["Ba", "4d", 0, 0.5, 0.25], ["Ba", "4e", 0, 0, 0.0846], ["Ba", "4e", 0, 0, 0.3407], ["Sb", "4e", 0, 0, 0.1798], ["Sb", "4e", 0, 0, 0.433], ["O", "2a", 0, 0, 0], ["H", "4e", 0, 0, 0.2711]], "relaxed_in": "r²SCAN+rVV10", "starting_structure": "a calculated one from the Materials Project"}, "ground_state": {"method": "r²SCAN+rVV10", "program": "dft", "energy_above_hull_meV_per_atom": 6, "magnetic_order": "none"}, "notes_on_the_results": {"notes": ["A vibration at Γ is imaginary, at 92i cm⁻¹, so the crystal would distort. That vibration's kinetic energy is 69% O and 29% Ba.", "ε∞ is 8.05. What follows is for the undistorted crystal, and leaves out any vibration that stays imaginary with the long wave's own field. By the others, 1/ε∞ − 1/ε₀, as a mean over directions, is 0.0770. The longitudinal polar modes that screen most lie between 12 and 91 meV. One mean stands for them only roughly. Of all this, only ε∞ counts as a value.", "Electrons, at the zone-boundary point k = (0, 0, 1): the conductivity mass is 0.24, and α uses ⟨√m⟩² = 0.27. Summed over the polar modes, α is 1.07, and with a mean phonon of 21 meV the length √(ħ/2mω) is 25.7 Å. The polaron is bound by 23.0 meV, and its mass is 0.30. With the band's anisotropy, the coupling is taken to add to the polaron's mass as α = 1.25 would in a round band. By direction and band, the masses run from about 0.17 to 1.0 or more, so one mass stands for them only roughly. None of these numbers for the electrons counts as a value, since the crystal would distort.", "Holes, at the zone-boundary point k = (0, 0, 1): the conductivity mass is 0.42, and α uses ⟨√m⟩² = 0.50, over 2 bands. Summed over the polar modes, α is 1.45, and with a mean phonon of 21 meV the length √(ħ/2mω) is 18.9 Å. The polaron is bound by 31.4 meV, and its mass is 0.59. With the band's anisotropy, the coupling is taken to add to the polaron's mass as α = 1.82 would in a round band. By direction and band, the masses run from about 0.16 to 3.7 or more, so one mass stands for them only roughly. None of these numbers for the holes counts as a value, since the crystal would distort.", "With so narrow a calculated gap, ε∞ and a light band's mass can be far off, and the polarons' values with them."]}, "run_times": {"this_property": ["r²SCAN+rVV10 finite-difference Γ-point phonons with their ground state (15 atoms, 49 k-points): 2.9 min on 16 vCPUs (Intel Xeon).", "r²SCAN DFPT permittivity and Born charges with their ground state (15 atoms, 49 k-points, 200-point k-mesh for the density and further k-points of its own for the field's response): 92 s on 16 vCPUs (AMD EPYC).", "r²SCAN+rVV10 single point with band energies (15 atoms, 49 k-points, bands at 49 k-points): 11 s on 16 vCPUs (AMD EPYC).", "Together these used 74 vCPU-minutes."]}}